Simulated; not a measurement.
{"formula": "PbSnS3", "space_group": "Pnma", "property": "electric field gradients and quadrupole couplings", "method": {"name": "r²SCAN+rVV10", "program": "dft", "known_error": "In our tests on 74 crystals, 83 quadrupole couplings of various elements lay typically 10% from the measured ones, and within 25% four times in five, though small ones can be far off."}, "notes": ["The gradients are for atoms at rest. Vzz is the tensor's principal value of largest size. A coupling is the size of eQVzz/h, for the isotope's tabulated quadrupole moment Q (Stone, IAEA, INDC(NDS)-0833, 2021). A site's number counts its element's sites in the structure's order.", "Spin–orbit coupling is left out, which can move the gradients at and beside Pb and Sn. In our tests it moved some heavy elements' by next to nothing, and Bi's in Bi₂Se₃ by over half.", "We haven't compared a gradient at Pb with measurement, so the known error doesn't cover it."], "caution": "Some of these results are doubtful; see the notes after them.", "structure": {"cell": {"a": 8.783, "b": 3.811, "c": 14.06}, "sites": [["Pb", "4c", -0.0054, 0.25, 0.1729], ["Sn", "4c", 0.1683, 0.25, 0.552], ["S", "4c", 0.0181, 0.25, 0.3947], ["S", "4c", 0.1598, 0.25, 0.9928], ["S", "4c", 0.2852, 0.25, 0.7132]], "relaxed_in": "r²SCAN+rVV10", "starting_structure": "a calculated one from the Materials Project"}, "values": {"sites": {"Pb": {"Vzz_1e21_V_per_m2": 17.5, "asymmetry": 0.96}, "Sn": {"Vzz_1e21_V_per_m2": -5.07, "asymmetry": 0.57}, "S1": {"Vzz_1e21_V_per_m2": -4.73, "asymmetry": 0.15, "Vzz_axis": "at 71° to its shortest bond (to Sn)", "isotope": "33S", "quadrupole_coupling_size_MHz": 7.94, "highest_NQR_line_MHz": 3.98}, "S2": {"Vzz_1e21_V_per_m2": 7.03, "asymmetry": 1.0, "isotope": "33S", "quadrupole_coupling_size_MHz": 11.8, "highest_NQR_line_MHz": 6.81}, "S3": {"Vzz_1e21_V_per_m2": 6.58, "asymmetry": 0.51, "Vzz_axis": "at 15° to its shortest bond (to Sn)", "isotope": "33S", "quadrupole_coupling_size_MHz": 11.0, "highest_NQR_line_MHz": 5.76}}}, "ground_state": {"method": "r²SCAN+rVV10", "program": "dft", "energy_above_hull_meV_per_atom": 0, "magnetic_order": "none"}, "notes_on_the_results": {"notes": ["By Löwdin's projections, S1's p orbital along the axis of Vzz holds 1.62 electrons, and the two across it 1.49 each on average; S2's p orbital along the axis of Vzz holds 1.43 electrons, and the two across it 1.61 each on average; S3's p orbital along the axis of Vzz holds 1.42 electrons, and the two across it 1.60 each on average. These counts move charge from anions to cations, so they compare only between sites with like neighbours, and to about 0.03 electron. In our tests an imbalance of under 0.2 electron followed the gradient poorly.", "Where the asymmetry is near 1, Vzz's sign and axis say little.", "The remaining notes are on the crystal's structure and ground state.", "Learned potentials relaxed some other structures of this formula and put them higher, and DFT didn't calculate them, so one may still be lower.", "Spin–orbit coupling narrows the gap in r²SCAN+rVV10 little, if at all. In our tests on such compounds of Pb, Bi or Po, that gap was typically 20 to 30% narrower than HSE06's, which may itself be too wide."]}, "run_times": {"this_property": ["r²SCAN+rVV10 single point with electric field gradients (20 atoms, 84 k-points): 13 s on 16 vCPUs (AMD EPYC).", "r²SCAN+rVV10 single point (20 atoms, 84 k-points): 21 s on 16 vCPUs (AMD EPYC).", "Together these used 9.1 vCPU-minutes."]}}